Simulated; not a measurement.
{"formula": "CaGaSbO5", "space_group": "C2/c", "property": "elastic stiffness", "method": {"name": "r²SCAN, from the stresses under strains of about 1% with the atoms relaxed, at 0 K", "program": "dft", "known_error": "In our tests of r²SCAN on semiconductors and insulators without moments, the bulk modulus was typically 6% from the measured one (167 crystals), and the shear modulus 4%, mostly too high (57)."}, "notes": ["The constants are the independent ones, in Voigt's notation, with x along a and y in the plane of a and b.", "The values leave out spin–orbit coupling.", "The remaining notes are on the crystal's structure and ground state.", "The gap in r²SCAN is typically 20 to 30% too narrow, by our tests."], "values": {"bulk_modulus_GPa": null, "shear_modulus_GPa": null, "young_modulus_GPa": null, "poisson_ratio": null, "elastically_stable": false, "elastic_constants_GPa": {"C11": 156, "C12": 74.5, "C13": 66.5, "C22": 267, "C23": 85.7, "C33": 225, "C44": 24.5, "C55": 88.3, "C66": 14.3, "C15": 52.6, "C25": 11.2, "C35": -7.9, "C46": 45.3}, "density_g_per_cm3": 5.07}, "structure": {"cell": {"a": 6.73, "b": 9.093, "c": 7.323, "beta": 114.33}, "sites": [["Ca", "4e", 0, 0.333, 0.25], ["Ga", "4e", 0, 0.6858, 0.25], ["Sb", "4a", 0, 0, 0], ["O", "4e", 0, 0.0781, 0.25], ["O", "8f", 0.1069, 0.2011, 0.6037], ["O", "8f", 0.1917, 0.4472, 0.9219]], "relaxed_in": "r²SCAN", "starting_structure": "a calculated one from the Alexandria database"}, "ground_state": {"method": "r²SCAN", "program": "dft", "energy_above_hull_meV_per_atom": 0, "magnetic_order": "none"}, "notes_on_the_results": {"notes": ["The crystal is mechanically unstable, and has no moduli: a strain in the proportions ε₄ = −0.9, ε₆ = 1 lowers its energy."]}, "run_times": {"this_property": ["r²SCAN relaxation in a fixed cell for the elastic constants, 9 runs (16 atoms, 100 k-points): from 13 s (4 steps) to 31 s (6 steps) on 16 vCPUs (AMD EPYC), summing to 3.1 min."]}}